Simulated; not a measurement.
{"formula": "BaLa2Ti3O10", "space_group": "Cmcm", "property": "electric field gradients and quadrupole couplings", "method": {"name": "r²SCAN", "program": "dft", "known_error": "In our tests on 74 crystals, 83 quadrupole couplings of various elements lay typically 10% from the measured ones, and within 25% four times in five, though small ones can be far off."}, "notes": ["The gradients are for atoms at rest. Vzz is the tensor's principal value of largest size. A coupling is the size of eQVzz/h, for the isotope's tabulated quadrupole moment Q (Stone, IAEA, INDC(NDS)-0833, 2021). A site's number counts its element's sites in the structure's order.", "The remaining notes are on the crystal's structure and ground state.", "The gap in r²SCAN is typically 20 to 30% too narrow, by our tests."], "caution": "Some of these results are doubtful; see the notes after them.", "values": {"sites": {"Ba": {"Vzz_1e21_V_per_m2": -17.9, "asymmetry": 0.42, "isotope": "137Ba", "quadrupole_coupling_size_MHz": 102, "highest_NQR_line_MHz": 52.5}, "La1": {"Vzz_1e21_V_per_m2": 14.0, "asymmetry": 0.13, "Vzz_axis": "along c", "isotope": "139La", "quadrupole_coupling_size_MHz": 70.0, "highest_NQR_line_MHz": 15.0}, "La2": {"Vzz_1e21_V_per_m2": 17.2, "asymmetry": 0.02, "Vzz_axis": "along b", "isotope": "139La", "quadrupole_coupling_size_MHz": 85.7, "highest_NQR_line_MHz": 18.4}, "Ti1": {"Vzz_1e21_V_per_m2": -3.13, "asymmetry": 0.0, "isotope": "49Ti", "quadrupole_coupling_size_MHz": 18.7, "highest_NQR_line_MHz": 4.0}, "Ti2": {"Vzz_1e21_V_per_m2": 1.61, "asymmetry": 0.92, "isotope": "49Ti", "quadrupole_coupling_size_MHz": 9.6, "highest_NQR_line_MHz": 1.87}, "O1": {"Vzz_1e21_V_per_m2": -0.75, "asymmetry": 0.63, "isotope": "17O", "quadrupole_coupling_size_MHz": 0.464, "highest_NQR_line_MHz": 0.131}, "O2": {"Vzz_1e21_V_per_m2": 1.45, "asymmetry": 0.66, "isotope": "17O", "quadrupole_coupling_size_MHz": 0.9, "highest_NQR_line_MHz": 0.252}, "O3": {"Vzz_1e21_V_per_m2": 2.57, "asymmetry": 0.23, "isotope": "17O", "quadrupole_coupling_size_MHz": 1.59, "highest_NQR_line_MHz": 0.473}, "O4": {"Vzz_1e21_V_per_m2": 1.22, "asymmetry": 0.94, "isotope": "17O", "quadrupole_coupling_size_MHz": 0.753, "highest_NQR_line_MHz": 0.201}, "O5": {"Vzz_1e21_V_per_m2": 0.31, "asymmetry": 0.26, "isotope": "17O", "quadrupole_coupling_size_MHz": 0.19, "highest_NQR_line_MHz": 0.056}, "O6": {"Vzz_1e21_V_per_m2": -1.02, "asymmetry": 0.44, "isotope": "17O", "quadrupole_coupling_size_MHz": 0.633, "highest_NQR_line_MHz": 0.183}, "O7": {"Vzz_1e21_V_per_m2": 2.73, "asymmetry": 0.3, "isotope": "17O", "quadrupole_coupling_size_MHz": 1.69, "highest_NQR_line_MHz": 0.499}}}, "structure": {"cell": {"a": 3.914, "b": 28.37, "c": 7.679}, "sites": [["Ba", "4c", 0, 0.2589, 0.25], ["La", "4c", 0, 0.4266, 0.25], ["La", "4c", 0, 0.579, 0.25], ["Ti", "4a", 0, 0, 0], ["Ti", "8f", 0, 0.1473, 0.5039], ["O", "4b", 0, 0.5, 0], ["O", "4c", 0, 0.1456, 0.25], ["O", "4c", 0, 0.875, 0.25], ["O", "4c", 0, 0.9865, 0.25], ["O", "8f", 0, 0.0669, 0.0424], ["O", "8f", 0, 0.2081, 0.5433], ["O", "8f", 0, 0.367, 0.0064]], "relaxed_in": "r²SCAN", "starting_structure": "a calculated one from the Materials Project"}, "ground_state": {"method": "r²SCAN", "program": "dft", "energy_above_hull_meV_per_atom": 0, "magnetic_order": "none"}, "notes_on_the_results": {"notes": ["Where the asymmetry is near 1, Vzz's sign and axis say little.", "The remaining notes are on the crystal's structure and ground state.", "The crystal's relaxation began in space group Cmc2_1 with 32 atoms in the primitive cell, and ended within 0.03 Å of the higher symmetry of space group Cmcm."]}, "run_times": {"this_property": ["r²SCAN single point with electric field gradients (32 atoms, 120 k-points): 23 s on 16 vCPUs (Intel Xeon)."]}}